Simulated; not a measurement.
{"formula": "CaPtSn2", "space_group": "Cmcm", "property": "optical response and colour of a metal", "method": {"name": "r²SCAN", "program": "dft", "known_error": "In our tests on 21 metals, its reflectance near 633 nm missed the measured one by 4 percentage points in the median, but by 19 to 28 in copper, TiN and AuAl₂, and in an earlier test by 38 in VN."}, "notes": ["The spectrum is that of independent particles, without local fields or spin–orbit coupling. The free electrons' damping isn't calculated, but taken as 0.1 eV. The transitions between bands are smeared by 0.1 eV, and their lifetimes, which would smooth peaks and dips, are left out.", "A reflectance is a flat surface's at normal incidence, and the colour is that of its mirror reflection in daylight. They and ε are means over polarisations. The film is free-standing and has that mean ε, and the sunlight is AM1.5G. The sphere is far smaller than the wavelength, and a value for a range is a mean over photon energy.", "The lowest plasmon is taken as the first energy at which ε₁ rises through zero with an ε₂ under 2, or under 5 if that zero is sharp. The strongest peak of energy loss can lie far higher. Over 8 eV ε₁ often grazes zero, so the plasmon can be many eV wide, and another zero could have counted. Its energy hasn't been tested against measurement."], "caution": "The crystal's structure or ground state is in some doubt; see the notes after the results.", "values": {"unscreened_plasma_energy_of_free_electrons_eV": 4.62, "least_unscreened_plasma_energy_over_polarisations_eV": 4.39, "polarisation_of_plasmon_and_onset": "along c", "lowest_plasmon_eV": 13.43, "interband_onset_eV": null, "reflectance_percent": {"450 nm": 53, "550 nm": 53, "633 nm": 50, "650 nm": 49}, "permittivity_at_633_nm": {"ε1": 3.6, "ε2": 19}, "interband_ε2": {"0.5 eV": 36, "0.75 eV": 28, "1 eV": 21, "1.25 eV": 16, "1.5 eV": 17, "2 eV": 19, "3 eV": 13, "5 eV": 6.6}, "colour_CIELAB": {"L*": 78, "a*": -2, "b*": 0, "C*": 2}, "sunlight_absorbed_by_an_opaque_piece_percent": 44, "daylight_through_a_10_nm_film_percent": 24, "width_of_hyperbolic_range_eV": 0.0, "absorption_of_a_small_sphere_in_water_um2_per_um3": {"400 to 700 nm": 15, "700 to 1350 nm": 7.2}, "mean_interband_ε2_from_800_to_2500_nm": 22}, "structure": {"cell": {"a": 4.386, "b": 11.175, "c": 7.549}, "sites": [["Ca", "4c", 0, 0.0697, 0.25], ["Pt", "4c", 0, 0.7959, 0.25], ["Sn", "8f", 0, 0.3574, 0.0441]], "relaxed_in": "r²SCAN", "starting_structure": "a calculated one from the Open Quantum Materials Database"}, "ground_state": {"method": "r²SCAN", "program": "dft", "energy_above_hull_meV_per_atom": 7, "magnetic_order": "none"}, "notes_on_the_results": {"notes": ["The free electrons' plasma energy is 4.62 eV (4.4 along a, 4.4 along b and 5.0 along c). The plasmon is given for light polarised along c, where the crystal conducts best. That polarisation's ε₁ first rises through zero at 1.35 eV, but with an ε₂ of 15 that is too damped to count as a plasmon. The lowest zero that is sharp, or has little loss, is the plasmon at 13.43 eV.", "For light polarised along c, the ε₂ of the transitions between bands is already over 1 at 0.3 eV, the lowest energy that is looked at, so no onset is given. A clear window, in which it stays under 1 just above the plasmon, is looked for only where the plasmon lies under 5 eV.", "At 633 nm, by axis, ε is 8.1 + 15i along a, −1.9 + 25i along b and 4.6 + 17i along c. Depending on the polarisation, it reflects 44% along a, 59% along b and 47% along c, a contrast of 15 points.", "The absorption of a small sphere of it in water has no strong, clear peak between 0.5 and 5 eV, but rises to 77 μm² per μm³ by 5 eV. The sphere's plasmon needs ε₁ near −3.5 and a small ε₂.", "From 1.89 eV to 3.52 eV, ε₁ is negative for one polarisation and positive for another, and that is the widest of several such stretches. But to count as hyperbolic it has to be larger in size than ε₂ in both, and no such range is 0.05 eV wide. Within that stretch it comes nearest at 2.25 eV, where ε is 6.3 + 17i along a, −7.3 + 20i along b and 4.3 + 20i along c.", "The remaining notes are on the crystal's structure and ground state.", "Learned potentials relaxed some other structures of this formula and put them higher, and DFT didn't calculate them, so one may still be lower."]}, "run_times": {"this_property": ["r²SCAN single point with independent-particle optics (8 atoms, 320 k-points, 80-point k-mesh for the optics, 130 bands, k·p interpolation between the k-points): 95 s on 4 vCPUs (AMD EPYC)."]}}